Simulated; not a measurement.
{"subject": "Diffusion of one Al adatom on bare α-Al₂O₃(0001)", "series": ["Adatoms on bare α-Al₂O₃(0001), in which the adatom changes", "Al adatoms on bare faces of compounds and semiconductors, in which the substrate changes"], "substrate": "The cell has Al₅₆O₈₄ and one adatom, in 12.58 × 12.58 Å at 120°, and is 22.3 Å high. The slab was cut from the bulk crystal, with 4 Al–O₃–Al layers, of which the lowest is held. Its back is bare. Its lattice constants are r²SCAN+rVV10's. The clean slab was relaxed in each semilocal method, also from one random shake, which found nothing lower by over 0.02 eV.", "method": {"r²SCAN+rVV10": "Plane-wave PAW in the DFT code, with a cutoff of 570 eV (the middle of a smooth one), 2 × 2 k-points centred on Γ, Gaussian smearing of 0.01 eV extrapolated to zero, and a dipole correction. Spin is collinear, with a free moment. Each site and saddle is converged to 0.03 eV/Å on DFT's own forces, and each saddle's DFT curvature along its path is negative or nearly zero, unless a doubt says otherwise. Forces had an SCF tolerance of 1e-6 eV an atom, which is looser than the default. Each energy had the default, and the program's search for lower electronic states.", "rev-vdW-DF2": "Converged in the same way in the same cell, with a cutoff of 510 eV. r²SCAN+rVV10's points didn't give its barriers, so it had a search of its own, from those paths.", "PBEsol": "Converged in the same way in the same cell, with a cutoff of 510 eV. r²SCAN+rVV10's points didn't give its barriers, so it had a search of its own, from those paths.", "HSE06+D3(BJ)": "Single points on r²SCAN+rVV10's structures, at 510 eV, with the search for lower electronic states. D3 has its published weights, under which its coefficients can jump along a path, so the barriers are HSE06's without it. Only each route's highest saddle was repeated.", "search": "The learned potential PET-MAD-S v1.6.0, corrected to this case's 188 r²SCAN+rVV10 points, proposed the structures. From 11 unlike places it found 2 sites and traced 3 paths between sites. Exchange with the surface's atoms isn't covered. Every energy here is DFT's, but which sites a saddle joins, and the stability of each point in other directions, rest on that corrected potential. Further rounds let routes stop at minima beneath the surface that lie above the lowest site, but DFT converged no lower route, so the sites and routes are the earlier rounds'.", "left_out": "The energies have no zero-point or thermal part, and no spin–orbit coupling. The cell is neutral, and the surface has no defects but those named."}, "known_errors": ["Against 87 measured barriers on flat faces, mostly of metals, r²SCAN+rVV10's median error is 26% (0.08 eV), more often too high than too low, which misses our mark of 20%. Between cases that share an adatom or a substrate and differ by over 0.1 eV, it has the right order in 169 of 186 pairs, with a mean error of 47% of the mean difference. The measurements have errors too, and those of different laboratories sometimes differ severalfold. Only 9 of them aren't on metals (Ge(001), Si(001), TiO2(110), graphene), and there the median error is 31% (0.09 eV), or 26% in PBEsol.", "Against 26 measured adsorption energies of metal atoms, nearly all on metals, r²SCAN+rVV10's median error is 26% (0.53 eV; always guessing the measured median gives 15%), and it binds too strongly in 21. That misses our mark of 10%.", "A harder search from other starts, begun on another potential, was made for 19 random cases of this sort (4 slower ones, on the less symmetric faces above all, had not ended, and may do worse). It changed 1 of 18 barriers by over 0.03 eV (+0.12 eV), and 3 more had a value in only one of the searches. Rearranged structures are only met by chance, and it met one over 0.1 eV below the usual search's lowest in 4 of those cases. In one its lowest site was 0.1 eV (3%) lower.", "Thicker or wider slabs of this sort weren't tried with an adatom."], "meanings": "An adsorption energy is from the clean slab and the free atom, and is negative where the atom binds. A barrier for hopping is the highest saddle on the lowest route that was found from the adatom's lowest site to a copy of it, less that site's energy. A structure counts as rearranged, and not as a site, if an atom of the slab has left its place, or if the adatom lies over 2 Å below where it would touch the slab from above (by covalent radii).", "energies_eV": {"barrier for hopping, in the easiest direction": {"r²SCAN+rVV10": 0.877, "HSE06": 0.817}, "adsorption energy": {"r²SCAN+rVV10": -2.888, "rev-vdW-DF2": -2.624, "PBEsol": -2.739, "HSE06+D3(BJ)": -2.714}}, "not_found": ["PBEsol has no barrier for hopping in the easiest direction, as it didn't converge on a saddle at the top of the path.", "The barrier for hopping in the easiest direction isn't given in rev-vdW-DF2, as rev-vdW-DF2's lowest route runs below the site from which it starts, by 0.57 eV on the corrected potential (though DFT converged no well as deep), so the atom may be trapped on the way. That route's top lies 0.81 eV above the site."], "agreement_between_methods": ["The barrier for hopping spans 0.060 eV among these 2 methods, or 7% of their mean size.", "The adsorption energy spans 0.264 eV among these 4 methods, or 10% of their mean size.", "They agree on the sign of each energy that more than one of them gives."], "rates_per_second": {"about": "At 25, 100, 250 and 400 °C, for crossing one copy of that saddle from the site that its barrier counts from, by transition-state theory with no tunnelling or recrossing. The prefactors haven't been checked against measurements, and an error of 0.1 eV in a barrier changes a rate 49-fold at 25 °C and 5.6-fold at 400 °C.", "hopping, in the easiest direction": {"prefactor": "6.2e12, 7.8e12, 1.1e13, 1.4e13 (assumed to be kT/h, so these rates may be tenfold off or more)", "r²SCAN+rVV10": "9.3e-3, 1.1e1, 3.9e4, 3.8e6", "HSE06": "9.6e-2, 7.2e1, 1.5e5, 1.1e7", "fastest_over_slowest": "10, 6.5, 3.8, 2.8"}}, "routes_in_r²SCAN+rVV10": {"barrier for hopping, in the easiest direction": "Routes of this height span the whole plane. On the corrected potential one of them has 4 moves, of 0.2, 2.4, 0.4 and 2.4 Å, and advances by (-4.5, 1.6) Å. A move of under 0.3 Å is the surface's own rearrangement, such as a dimer's flip."}, "sites_and_saddles_in_r²SCAN+rVV10": {"lowest site": {"nearest_neighbours_A": "1 O at 1.91, 2 O at 1.94, 1 Al at 2.67, 2 Al at 2.79", "height_over_the_clean_slab's_outermost_atom_A": 1.12, "most_displaced_atom_of_the_slab": "Al, by 0.57 Å", "adatom's_Bader_charge_e": 1.33, "adatom's_Hirshfeld_moment_muB": -0.09, "cell's_moment_muB": 1.0, "highest_filled_and_lowest_empty_level_at_the_sampled_k_points_from_the_vacuum_eV": {"r²SCAN+rVV10": [-4.28, -2.57], "HSE06+D3(BJ)": [-4.4, -2.4]}, "atoms_around_the_adatom_A": "Al 0.00 0.00 0.00; O -0.29 1.34 -1.33; O 1.32 -0.57 -1.30; O -1.13 -1.00 -1.22; Al -0.02 -0.05 -2.67; Al -1.85 1.98 -0.64; Al 2.67 0.45 -0.65; Al -0.98 -2.71 -1.69; O 2.38 2.02 -1.32; Al 0.88 2.49 -2.15; Al -2.73 -0.57 -2.09; O -3.09 0.96 -1.30; Al 1.78 -2.16 -2.12; O 0.61 -3.24 -1.32; O 1.15 1.06 -3.49; O 0.32 -1.70 -3.41; O -1.62 0.34 -3.47"}, "saddle of the hop": {"energy_over_the_lowest_site_eV": 0.877, "nearest_neighbours_A": "1 O at 1.93, 1 O at 2.12, 1 O at 2.27, 1 Al at 2.58, 1 Al at 2.74, 1 Al at 2.77", "height_over_the_clean_slab's_outermost_atom_A": 1.36, "most_displaced_atom_of_the_slab": "Al, by 0.45 Å", "adatom's_Bader_charge_e": 1.03, "adatom's_Hirshfeld_moment_muB": 0.06, "cell's_moment_muB": 1.0, "highest_filled_and_lowest_empty_level_at_the_sampled_k_points_from_the_vacuum_eV": {"r²SCAN+rVV10": [-4.31, -2.6], "HSE06+D3(BJ)": [-4.42, -2.5]}, "adatom's_rough_share_of_the_motion_along_the_path": 0.27, "atoms_around_the_adatom_A": "Al 0.00 0.00 0.00; O 1.12 -0.51 -1.49; O -0.66 1.36 -1.49; O -1.38 -1.10 -1.43; Al -0.32 -0.08 -2.56; Al 0.59 2.50 -0.95; Al 1.44 -2.18 -0.91; O 2.09 1.93 -1.56; Al -3.03 -0.65 -1.69; O 0.20 -3.20 -1.53; Al 2.36 0.46 -2.68; O -3.29 1.03 -1.54; O 0.78 0.86 -3.71; Al -1.18 -2.69 -2.62; Al -2.14 2.00 -2.65; O -0.07 -1.53 -3.69; O 3.72 -0.10 -1.50; O -1.76 0.40 -3.65"}, "other site 1": {"energy_over_the_lowest_site_eV": 0.871, "nearest_neighbours_A": "1 O at 1.97, 1 O at 2.09, 1 O at 2.10, 1 Al at 2.53, 1 Al at 2.78, 1 Al at 2.79", "height_over_the_clean_slab's_outermost_atom_A": 1.31, "most_displaced_atom_of_the_slab": "Al, by 0.47 Å", "adatom's_Bader_charge_e": 1.13, "adatom's_Hirshfeld_moment_muB": 0.01, "cell's_moment_muB": 1.0, "highest_filled_and_lowest_empty_level_at_the_sampled_k_points_from_the_vacuum_eV": {"r²SCAN+rVV10": [-4.27, -2.64]}, "atoms_around_the_adatom_A": "Al 0.00 0.00 0.00; O -0.22 1.31 -1.45; O -0.96 -1.16 -1.45; O 1.50 -0.55 -1.36; Al 0.11 -0.13 -2.53; Al 1.05 2.43 -0.84; Al -2.57 -0.65 -0.87; O -2.83 0.94 -1.51; Al 1.98 -2.19 -1.77; O 2.56 1.87 -1.47; O 0.66 -3.25 -1.51; Al -1.69 1.91 -2.62; Al 2.80 0.43 -2.56; Al -0.77 -2.76 -2.59; O -1.25 0.34 -3.67; O 1.25 0.80 -3.65; O 0.43 -1.63 -3.60; O -1.88 3.37 -1.44"}}, "in_the_other_searches": {"rev-vdW-DF2": {"lowest site": {"nearest_neighbours_A": "1 O at 1.93, 2 O at 1.97, 1 Al at 2.71, 1 Al at 2.79, 1 Al at 2.80", "size_of_the_adatom's_moment_muB": 0.03}, "saddle of the easiest hop": {"nearest_neighbours_A": "1 O at 2.11, 1 O at 2.12, 1 Al at 2.60, 1 O at 2.71, 1 Al at 2.79", "size_of_the_adatom's_moment_muB": 0.34}}, "PBEsol": {"lowest site": {"nearest_neighbours_A": "1 O at 1.92, 2 O at 1.97, 1 Al at 2.70, 1 Al at 2.77, 1 Al at 2.78", "size_of_the_adatom's_moment_muB": 0.04}}}, "clean_surface": {"band_edges_on_a_Γ_centred_3x3_mesh_from_the_vacuum_eV": {"r²SCAN+rVV10": [-6.64, -1.28], "HSE06+D3(BJ)": [-7.36, -1.19]}, "the_same_at_the_k_points_of_the_adatom's_runs,_which_can_miss_the_edges": {"r²SCAN+rVV10": [-6.65, -1.28], "HSE06+D3(BJ)": [-7.36, -1.19]}}, "free_atom": {"moment_muB": {"r²SCAN+rVV10": 1.0, "rev-vdW-DF2": 1.0, "PBEsol": 1.0, "HSE06+D3(BJ)": 1.0}}, "run_times": ["r²SCAN+rVV10 relaxation of a clean slab (140 atoms): 122 s on 16 vCPUs (AMD EPYC).", "search for sites and paths on the learned potential PET-MAD-S v1.6.0 (141 atoms): 8,866 s on 8 vCPUs (AMD EPYC).", "r²SCAN+rVV10 single points that steer the search in the DFT code, 26 runs (141 atoms): 44 to 283 s each on 16 vCPUs (AMD EPYC, Intel Xeon 6975P-C).", "search for sites and paths on the learned potential PET-MAD-S v1.6.0, corrected to the DFT points so far, 6 runs (141 atoms): 1,261 to 6,666 s each on 8 vCPUs (AMD EPYC).", "r²SCAN+rVV10 points that settle a minimum, and its search for lower states, in the DFT code, 5 runs (141 atoms): 695 to 1,261 s each on 16 vCPUs (AMD EPYC).", "r²SCAN+rVV10 points that settle a saddle, and its search for lower states, in the DFT code, 14 runs (141 atoms): 208 to 2,542 s each on 16 vCPUs (AMD EPYC).", "search for sites and paths on the learned potential PET-MAD-S v1.6.0, corrected to the DFT points so far, 14 runs (141 atoms): 431 to 15,334 s each on 16 vCPUs (AMD EPYC, Intel Xeon).", "r²SCAN+rVV10 single point of a clean slab, with the search for lower states, in the DFT code (140 atoms): 86 s on 16 vCPUs (AMD EPYC).", "r²SCAN+rVV10 states of a free atom in the DFT code (1 atoms): 332 s on 8 vCPUs (AMD EPYC).", "r²SCAN+rVV10 single point of a clean slab, for its band edges, in the DFT code (140 atoms): 7 s on one H200.", "rev-vdW-DF2 relaxation of a clean slab, 2 runs (140 atoms): 38 to 156 s each on 16 vCPUs (AMD EPYC).", "rev-vdW-DF2 single point of a clean slab, with the search for lower states, in the DFT code (140 atoms): 111 s on 16 vCPUs (AMD EPYC).", "rev-vdW-DF2 states of a free atom in the DFT code (1 atoms): 164 s on 8 vCPUs (AMD EPYC).", "rev-vdW-DF2 points that settle a minimum, and its search for lower states, in the DFT code, 7 runs (141 atoms): 333 to 829 s each on 16 vCPUs (AMD EPYC, Intel Xeon 6975P-C).", "rev-vdW-DF2 points that settle a saddle, and its search for lower states, in the DFT code, 17 runs (141 atoms): 287 to 2,586 s each on 16 vCPUs (AMD EPYC, Intel Xeon, Intel Xeon 6975P-C, Intel Xeon Platinum 8259CL, Intel Xeon Platinum 8488C).", "search for sites and paths on the learned potential PET-OMat-S v1.0.0, corrected to the DFT points so far, 18 runs (141 atoms): 1,141 to 22,272 s each on 16 vCPUs (AMD EPYC, Intel Xeon).", "rev-vdW-DF2 single points that steer the search in the DFT code, 23 runs (141 atoms): 51 to 195 s each on 16 vCPUs (AMD EPYC, AMD EPYC 9755, Intel Xeon, Intel Xeon 6975P-C).", "PBEsol relaxation of a clean slab, 2 runs (140 atoms): 20 to 128 s each on 16 vCPUs (AMD EPYC).", "PBEsol single point of a clean slab, with the search for lower states, in the DFT code (140 atoms): 84 s on 16 vCPUs (AMD EPYC).", "PBEsol states of a free atom in the DFT code (1 atoms): 78 s on 8 vCPUs (AMD EPYC).", "PBEsol points that settle a minimum, and its search for lower states, in the DFT code, 7 runs (141 atoms): 232 to 1,778 s each on 16 vCPUs (AMD EPYC, Intel Xeon, Intel Xeon 6975P-C).", "PBEsol points that settle a saddle, and its search for lower states, in the DFT code, 17 runs (141 atoms): 154 to 1,297 s each on 16 vCPUs (AMD EPYC, AMD EPYC 9755, Intel Xeon, Intel Xeon 6975P-C).", "PBEsol single points that steer the search in the DFT code, 22 runs (141 atoms): 28 to 232 s each on 16 vCPUs (AMD EPYC, Intel Xeon, Intel Xeon 6975P-C).", "HSE06+D3(BJ) single point of a clean slab, with the search for lower states, in the DFT code (140 atoms): 36 s on one H200.", "HSE06+D3(BJ) states of a free atom in the DFT code (1 atoms): 80 s on 8 vCPUs (AMD EPYC).", "HSE06+D3(BJ) single point of a clean slab, for its band edges, in the DFT code (140 atoms): 9 s on one H200.", "HSE06+D3(BJ) single points, with the search for lower states, in the DFT code (141 atoms): 90 s on one H100."]}